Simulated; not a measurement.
{"formula": "UHO", "space_group": "F-43m", "property": "optical response and colour of a metal", "method": {"name": "r²SCAN", "program": "dft", "known_error": "In our tests on 21 metals, its reflectance near 633 nm missed the measured one by 4 percentage points in the median, but by 19 to 28 in copper, TiN and AuAl₂, and in an earlier test by 38 in VN."}, "notes": ["The spectrum is that of independent particles, without local fields or spin–orbit coupling. The free electrons' damping isn't calculated, but taken as 0.1 eV. The transitions between bands are smeared by 0.1 eV, and their lifetimes, which would smooth peaks and dips, are left out.", "A reflectance is a flat surface's at normal incidence, and the colour is that of its mirror reflection in daylight. They and ε are means over polarisations. The film is free-standing and has that mean ε, and the sunlight is AM1.5G. The sphere is far smaller than the wavelength, and a value for a range is a mean over photon energy. The dip is the lowest clear local minimum from 390 to 750 nm, and its place is only rough.", "These are the figures of the magnetic order that is given, and can change much with that order. The plasma energy and colour can be far off if the moments are false. Correlation, which makes the electrons of a narrow f band heavier, is left out, so the real plasma energies are probably lower. Its magnetic order, with its orbitals, has less symmetry than the structure, and so adds to any difference between polarisations. Domains, or warmth, would average that part out. r²SCAN misplaces the f levels of uranium, so the transitions from or to them are unreliable.", "The lowest plasmon is taken as the first energy at which ε₁ rises through zero with an ε₂ under 2, or under 5 if that zero is sharp. The strongest peak of energy loss can lie far higher. Over 8 eV ε₁ often grazes zero, so the plasmon can be many eV wide, and another zero could have counted. Its energy hasn't been tested against measurement.", "The remaining notes are on the crystal's structure and ground state.", "A partly filled 5f shell has several states in r²SCAN, and a calculation can end in one that is up to 0.1 eV per atom above the lowest, with another gap and another ranking of the magnetic orders. In our tests, r²SCAN's volumes for metals with moments on uranium ran from 4% too small to 7% too large.", "DFT can miss strong correlation in the 5f bands of uranium, so the real states at the Fermi level may be quite different.", "Without a U, r²SCAN can turn an insulating oxide or halide with moments into a metal.", "r²SCAN can give a metal moments that are too large, or that the real one lacks, and can choose the wrong order."], "caution": "The crystal's structure or ground state is in some doubt; see the notes after the results.", "structure": {"cell": {"a": 5.463}, "sites": [["U", "4a", 0, 0, 0], ["O", "4c", 0.25, 0.25, 0.25], ["H", "4d", 0.75, 0.75, 0.75]], "relaxed_in": "r²SCAN", "starting_structure": "a calculated one from the Alexandria database"}, "values": {"unscreened_plasma_energy_of_free_electrons_eV": 1.31, "polarisation_of_plasmon_and_onset": "in the direction in which the crystal conducts best", "lowest_plasmon_eV": 14.53, "interband_onset_eV": null, "reflectance_percent": {"450 nm": 19, "550 nm": 27, "633 nm": 22, "650 nm": 24}, "permittivity_at_633_nm": {"ε1": 2.0, "ε2": 4.0}, "dip_in_reflectance": {"wavelength_nm": 600, "reflectance_percent": 21}, "interband_ε2": {"0.5 eV": 25, "0.75 eV": 21, "1 eV": 16, "1.25 eV": 9.7, "1.5 eV": 6.6, "2 eV": 3.8, "3 eV": 2.0, "5 eV": 3.5}, "colour_CIELAB": {"L*": 58, "a*": -15, "b*": 11, "C*": 19}, "sunlight_absorbed_by_an_opaque_piece_percent": 67, "daylight_through_a_10_nm_film_percent": 60, "width_of_hyperbolic_range_eV": null, "absorption_of_a_small_sphere_in_water_um2_per_um3": {"400 to 700 nm": 24, "700 to 1350 nm": 14}, "mean_interband_ε2_from_800_to_2500_nm": 15}, "ground_state": {"method": "r²SCAN", "program": "dft", "energy_above_hull_meV_per_atom": 62, "magnetic_order": "ferromagnetic", "kind_of_order_is_decided_in_this_method": false}, "notes_on_the_results": {"notes": ["The free electrons' plasma energy is 1.31 eV (1.7 along c, 1.0 along b and 1.0 along a). The plasmon is given for light polarised in the direction in which the crystal conducts best. That polarisation's ε₁ first rises through zero at 0.31 eV, but with an ε₂ of 32 that is too damped to count as a plasmon. The lowest zero that is sharp, or has little loss, is the plasmon at 14.53 eV.", "Up to 8 eV, the mean ε₂ of the transitions between bands has local peaks of 25 at 0.6 eV, 6.7 at 2.3 eV, 3.5 at 5.0 eV and 5.3 at 7.0 eV. For light polarised in the direction in which the crystal conducts best, the ε₂ of the transitions between bands is already over 1 at 0.3 eV, the lowest energy that is looked at, so no onset is given. But it falls under 1 higher up. Counting only energies below 5 eV, it stays there longest from 3.23 eV, and that stretch ends at 4.61 eV. A clear window, in which it stays under 1 just above the plasmon, is looked for only where the plasmon lies under 5 eV.", "At 633 nm, by axis, ε is −0.03 + 4.6i along c, 3.1 + 3.7i along a and 3.1 + 3.7i along b. Depending on the polarisation, the reflectance runs from 19 to 30%, a contrast of 11 points.", "Between 0.5 and 5 eV, a small sphere of it in water absorbs with its most prominent peak at 2.58 eV, where its cross-section for each volume is 34 μm² per μm³ and ε is 0.36 + 4.3i for the polarisation that absorbs most. The sphere's plasmon needs ε₁ near −3.5 and a small ε₂.", "From 0.67 eV to 1.06 eV, ε₁ is negative for one polarisation and positive for another, and that is the widest of several such stretches. But to count as hyperbolic it has to be larger in size than ε₂ in both, and no such range is 0.05 eV wide. Within that stretch it comes nearest at 0.90 eV, where ε is −3.5 + 18i along c and 3.5 + 18i along a.", "The order of its spins splits polarisations that the structure makes alike, so its contrast between polarisations and any hyperbolic range may owe something to that order, and aren't given as values.", "The remaining notes are on the crystal's structure and ground state.", "The ground state's moments on uranium are the spins alone, without the orbital moments that spin–orbit coupling brings. The real moments on uranium, and their order, may be quite different, and in many such metals they vanish.", "A distortion to a lower symmetry strains the crystal by up to 1.3% and shifts atoms by up to 0.02 Å, which is averaged out in the structure that is given.", "Spin–orbit coupling takes the ground state's density of states at the Fermi level from 0.49 to 0.59 per eV per atom."]}, "run_times": {"this_property": ["r²SCAN single point with independent-particle optics (12 atoms, 588 k-points, 100 empty bands, k·p interpolation between the k-points, spin-polarised): 39 min on 16 vCPUs (Intel Xeon)."]}}